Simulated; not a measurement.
{"formula": "Cu5AuGe2", "space_group": "I4/mmm", "property": "plasma frequency and Fermi velocity", "method": {"name": "r²SCAN", "program": "The DFT code and BoltzTraP2 26.3.1", "known_error": "In our tests on 28 metals, its plasma frequencies missed the measured ones by 13% in the median and were mostly too high, most of all in the magnets Fe and FeSn, at 1.7 and 2.6 times the measured."}, "notes": ["BoltzTraP2 interpolated the bands from 2844 irreducible k-points. The sums over the Fermi surface are at 300 K, without spin–orbit coupling. The plasma frequency is Drude's, unscreened. All electrons are taken to have one mean free path λ, which isn't calculated. Correlations that make electrons heavier are left out."], "values": {"plasma_frequency_eV": 7.7, "rms_fermi_velocity_1e5_m_per_s": 9.91, "resistivity_times_mean_free_path_1e-16_ohm_m2": 8.36, "lowest_plasma_frequency_eV": 7.59, "highest_plasma_frequency_eV": 7.75, "resistivity_times_mean_free_path_along_best_axis_1e-16_ohm_m2": 8.33, "resistivity_times_mean_free_path_along_worst_axis_1e-16_ohm_m2": 8.42}, "structure": {"cell": {"a": 5.37, "c": 7.434}, "sites": [["Cu", "2a", 0, 0, 0], ["Cu", "8f", 0.25, 0.25, 0.25], ["Au", "2b", 0, 0, 0.5], ["Ge", "4c", 0, 0.5, 0]], "relaxed_in": "r²SCAN", "starting_structure": "a calculated one from the Alexandria database"}, "ground_state": {"method": "r²SCAN", "program": "dft", "energy_above_hull_meV_per_atom": 109, "magnetic_order": "none"}, "notes_on_the_results": {"notes": ["The plasma frequency is 7.75 eV in the ab plane and 7.59 along c, with a root mean square of 7.70. On their own k-mesh, these sums have 0.31 states per eV and atom at the Fermi level.", "The resistivity times λ is 8.33 × 10⁻¹⁶ Ω m² in the ab plane and 8.42 along c, with a harmonic mean of 8.36."]}, "run_times": {"this_property": ["r²SCAN single point with band energies, 2 runs (8 atoms, 432 k-points): 19 s (bands at 75 k-points) and 28 s (bands at 183 k-points) on 4 vCPUs (AMD EPYC).", "r²SCAN single point with band energies, 9 runs (8 atoms, 432 k-points): from 8 s (bands at 320 k-points) to 27 s (bands at 1,183 k-points) on 16 vCPUs (AMD EPYC), summing to 2.5 min.", "BoltzTraP2, band interpolation and Boltzmann transport, 5 runs (8 atoms, 4 bands): from 8 s (75 irreducible k-points) to 64 s (2,844 irreducible k-points) on 4 vCPUs (AMD EPYC), summing to 1.8 min.", "Together these used 50 vCPU-minutes."]}}